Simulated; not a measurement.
{"material": "amorphous SiO₂/largely crystalline HfO₂ with an oxide layer of 75% Pr and 25% P", "family": "dipole layers between amorphous silica and largely crystalline hafnia", "design": {"dopant": "Pr", "codopant": "P", "share": 25}, "added_cations_1e14_per_cm2": {"P": 1.81, "Pr": 5.44}, "method": "Learned potentials made this structure. NEP89 quenched the two films, and PET-MAD relaxed them, and then, with every mass set to 25 u, melted the middle of the stack at 5000 K, held it at 3200 K for 4.5 ps, cooled it to 1400 K in 9 ps and then to 100 K, and relaxed it. r²SCAN in our DFT code at 500 eV (PAW, Γ point, dipole correction) then relaxed it for up to 12 steps, towards 0.12 eV/Å. Atoms tagged 0 stayed where the potentials put them, and those tagged 2 moved as one body. The undoped stacks' and crystalline oxides' values were calculated beforehand in our DFT code, with the same PAW files. A threshold shift is the vacuum step of a blank, which is the same stack with a layer of HfO₂, less this stack's. The learned potential is poor for open 4f shells, so it melted La in place of Pr, and only the DFT relaxation tells the two apart. There Pr is trivalent, with its 4f electrons held in the core, so their levels are left out of the gap. In trials with P alone, no chain of bonds joined the silica to the hafnia in 3 of 16 cells. The shift of such a cell is that of two separate faces with the oxide between them, and not of a bonded gate stack.", "check_against_measurements": "This method missed its check: for six elements, differences between mean shifts were 0.32 V off, where 0.25 was allowed and predicting no change gives 0.44. That supports a large change's direction, and not its size. The other quantities are unchecked. No measured shift was compared for P. No measured shift was compared for Pr.", "limits": "There is no silicon channel, gate metal or fixed charge, and the layer was put at the interface by hand. The potentials have no explicit long-range electrostatics. PET-MAD's energies favour large dipoles more than r²SCAN's do, so it probably exaggerates differences between layers. The slab's free faces can set its gap. The melt's height is fixed by an assumed volume for each oxide, which the added thickness mostly repeats.", "note": "This is one small glass. Its step scatters from glass to glass by 0.6 to 1.2 V, depending on the layer, so only the mean of many is a prediction. A state's shares are as our DFT code divides it among the atoms, and another division would give other shares.", "caution": "Some of these results are doubtful; see the notes after them.", "zero_of_the_shifts": "The blank only adds HfO₂ to HfO₂, which should shift nothing, yet its vacuum step lies 0.26 ± 0.05 V from that of the stack with no layer, for an unknown cause. So the zero of these shifts is unsure by about that much, and those from the blank were mostly more negative than the measured ones.", "threshold_shift_of_all_cells_V": {"mean": -0.484, "standard_error": 0.085, "cells": 127, "mean_from_the_stack_with_no_layer": -0.223}, "r2SCAN": {"vacuum_step_hafnia_less_silica_eV": -0.817, "slab_gap_eV": 4.436, "highest_filled_state_shares": {"O": 0.95, "Si": 0.0, "Hf": 0.05, "Pr": 0.0, "P": 0.0}, "lowest_empty_state_shares": {"O": 0.4, "Si": 0.0, "Hf": 0.6, "Pr": 0.0, "P": 0.0}, "threshold_shift_V": -0.21, "largest_force_left_eV_per_angstrom": 0.098, "dopants": {"P": {"effective_coordination_number": 3.94, "oxygen_bond_angstrom": 1.537, "share_of_its_oxygens_on_Si": 0.12, "share_of_its_oxygens_on_Hf": 0.5}, "Pr": {"effective_coordination_number": 5.33, "oxygen_bond_angstrom": 2.429, "share_of_its_oxygens_on_Si": 0.46, "share_of_its_oxygens_on_Hf": 0.38}}, "Si_O_Si_bridges": 43, "oxygens_on_one_Si": 10, "O_O_bonds": 0}, "structure_from_the_learned_potentials": {"cell_angstrom": [10.5, 10.5, 30.0], "elements": "O Si O Si O O O O O O Si O Si O O O O Si O Si O O O Si O O Si O O O O Si Si Si O O Si O Si O O O O O O O Si Si Si O Si O Si Si O Si O O O O Si O Si Si O O O O O O Si O O Hf O O O O O O O Hf O O Hf O O Hf Hf Hf Hf O O O O O Hf O O O O O Hf O Hf Hf Hf O Hf O Hf Hf O O O Hf O Hf Hf O O O O Hf O O O O O O Hf O O Hf O O Hf O O Hf Hf O O O O Pr O P O O O Pr O Pr O O O O O O P Pr O O Pr Pr", "tags": "1000110001011011010110111001100111110001110011100010011110000100000001001121121222111222111222112121122121211221121121122122122221122211211222111111111111111111111111", "positions_angstrom": [[0.115, 4.178, 12.646], [8.499, 0.38, 6.61], [6.005, 5.307, 8.202], [9.253, 5.872, 7.145], [6.444, 1.93, 12.296], [6.803, 3.598, 10.219], [2.183, 1.842, 8.391], [8.112, 10.235, 8.053], [0.698, 2.908, 6.47], [6.164, 4.193, 15.167], [9.8, 2.844, 7.317], [0.271, 8.322, 10.233], [0.988, 1.659, 9.518], [5.594, 0.103, 7.584], [3.447, 6.374, 11.626], [1.163, 0.275, 10.431], [1.512, 9.627, 8.059], [6.734, 8.377, 10.902], [10.091, 1.973, 8.654], [9.53, 7.286, 9.937], [4.343, 4.344, 9.92], [7.318, 10.379, 5.598], [6.954, 0.858, 10.036], [3.95, 4.836, 11.423], [6.211, 8.954, 9.468], [7.854, 5.862, 6.312], [1.434, 7.113, 6.296], [1.953, 8.771, 12.275], [3.276, 7.175, 14.148], [1.994, 0.681, 6.03], [9.397, 4.352, 7.684], [2.528, 7.209, 12.738], [1.525, 9.218, 10.753], [1.359, 3.205, 12.191], [3.257, 3.844, 16.146], [5.264, 4.332, 12.335], [5.011, 2.874, 6.395], [5.503, 6.865, 6.095], [4.252, 7.87, 6.102], [8.353, 8.114, 10.681], [7.808, 4.288, 12.583], [1.079, 6.503, 12.798], [9.069, 6.907, 8.408], [4.816, 9.271, 5.387], [2.84, 8.654, 9.974], [8.518, 6.328, 15.661], [6.674, 3.498, 11.846], [2.5, 8.381, 8.451], [2.096, 2.129, 6.786], [8.59, 2.023, 6.588], [7.31, 3.436, 16.056], [5.71, 4.23, 5.814], [5.738, 3.947, 9.078], [10.223, 5.734, 12.312], [8.771, 0.555, 12.283], [7.291, 0.636, 11.652], [9.105, 6.604, 13.079], [1.685, 7.072, 7.915], [0.053, 6.23, 6.177], [9.991, 10.393, 6.304], [1.025, 9.971, 6.529], [2.801, 3.967, 12.158], [6.66, 10.376, 8.765], [6.28, 5.552, 6.601], [3.852, 8.416, 7.569], [5.303, 1.534, 5.513], [3.381, 3.003, 6.361], [5.571, 2.79, 7.94], [1.128, 8.597, 5.701], [1.078, 2.791, 10.653], [5.718, 0.02, 5.96], [2.946, 6.941, 5.61], [1.171, 0.267, 21.061], [10.056, 5.714, 16.854], [6.355, 9.246, 22.794], [8.063, 5.473, 20.953], [6.282, 8.574, 19.133], [6.352, 3.999, 22.795], [8.122, 4.247, 17.204], [8.105, 3.673, 24.606], [8.105, 8.925, 24.606], [4.603, 5.114, 23.088], [6.243, 5.559, 19.023], [3.167, 5.358, 18.77], [10.051, 1.206, 20.307], [9.854, 9.248, 22.79], [1.111, 1.231, 24.553], [8.103, 10.362, 23.08], [1.92, 2.974, 17.569], [2.804, 1.389, 20.353], [8.061, 4.319, 19.252], [9.857, 1.273, 22.599], [4.605, 1.231, 24.553], [2.851, 4.0, 22.796], [8.29, 2.544, 15.201], [0.012, 9.971, 15.128], [4.605, 10.361, 23.081], [4.6, 0.032, 20.888], [1.102, 3.671, 24.613], [2.747, 10.473, 18.949], [4.304, 7.777, 20.397], [6.354, 6.524, 22.604], [2.853, 7.777, 24.185], [6.497, 3.02, 19.446], [2.853, 2.524, 24.18], [4.713, 4.087, 19.479], [9.854, 2.527, 24.181], [9.936, 10.335, 18.794], [4.338, 9.266, 19.045], [1.099, 8.924, 24.607], [1.104, 5.112, 23.088], [10.041, 6.689, 20.516], [6.235, 2.418, 16.908], [2.856, 1.277, 22.593], [7.956, 0.293, 20.6], [2.699, 6.466, 20.412], [4.6, 3.671, 24.609], [6.333, 6.93, 20.44], [8.125, 9.419, 18.894], [9.857, 3.996, 22.794], [8.097, 1.234, 24.55], [1.083, 5.339, 21.016], [1.11, 6.484, 24.557], [1.103, 10.364, 23.08], [8.42, 7.94, 20.27], [2.858, 6.527, 22.601], [2.852, 9.252, 22.798], [9.853, 6.523, 22.603], [8.106, 6.483, 24.559], [9.681, 5.666, 18.808], [6.102, 1.397, 20.544], [6.352, 1.274, 22.594], [4.605, 8.921, 24.606], [6.355, 7.775, 24.185], [4.489, 2.624, 20.932], [7.469, 0.19, 17.23], [9.854, 7.779, 24.182], [4.595, 5.366, 21.02], [1.158, 7.682, 19.906], [6.352, 2.526, 24.178], [8.106, 5.113, 23.086], [4.604, 6.481, 24.563], [1.594, 1.365, 16.572], [9.089, 2.882, 20.019], [7.765, 8.51, 14.838], [1.213, 9.501, 17.272], [5.109, 0.479, 16.066], [6.108, 0.861, 17.13], [6.662, 9.646, 11.972], [1.147, 2.284, 19.443], [6.214, 7.159, 16.231], [9.514, 9.033, 13.36], [0.437, 3.992, 16.588], [3.453, 6.43, 16.358], [1.022, 6.979, 16.644], [3.572, 2.62, 18.66], [5.529, 0.607, 18.578], [6.135, 7.091, 11.592], [8.443, 8.1, 17.311], [3.421, 8.348, 17.554], [7.654, 7.593, 16.066], [10.377, 1.792, 14.887], [1.546, 2.082, 13.312], [9.951, 5.914, 10.704], [4.399, 2.645, 14.824], [6.828, 6.107, 13.553]]}, "structure_after_r2SCAN": {"cell_angstrom": [10.5, 10.5, 30.0], "elements": "O Si O Si O O O O O O Si O Si O O O O Si O Si O O O Si O O Si O O O O Si Si Si O O Si O Si O O O O O O O Si Si Si O Si O Si Si O Si O O O O Si O Si Si O O O O O O Si O O Hf O O O O O O O Hf O O Hf O O Hf Hf Hf Hf O O O O O Hf O O O O O Hf O Hf Hf Hf O Hf O Hf Hf O O O Hf O Hf Hf O O O O Hf O O O O O O Hf O O Hf O O Hf O O Hf Hf O O O O Pr O P O O O Pr O Pr O O O O O O P Pr O O Pr Pr", "tags": "1000110001011011010110111001100111110001110011100010011110000100000001001121121222111222111222112121122121211221121121122122122221122211211222111111111111111111111111", "positions_angstrom": [[-0.081, 4.146, 12.599], [8.499, 0.38, 6.61], [6.005, 5.307, 8.202], [9.253, 5.872, 7.145], [6.224, 1.984, 12.185], [6.801, 3.665, 10.226], [2.183, 1.842, 8.391], [8.112, 10.235, 8.053], [0.698, 2.908, 6.47], [5.491, 4.321, 14.83], [9.8, 2.844, 7.317], [0.202, 8.309, 10.169], [0.977, 1.654, 9.507], [5.594, 0.103, 7.584], [3.212, 6.342, 11.378], [1.099, 0.274, 10.418], [1.512, 9.627, 8.059], [6.649, 8.426, 10.877], [10.091, 1.973, 8.654], [9.444, 7.297, 9.95], [4.256, 4.279, 9.806], [7.318, 10.379, 5.598], [6.922, 0.909, 9.986], [3.808, 4.837, 11.27], [6.16, 8.981, 9.443], [7.854, 5.862, 6.312], [1.434, 7.113, 6.296], [1.833, 8.718, 12.228], [3.21, 7.062, 13.931], [1.994, 0.681, 6.03], [9.397, 4.352, 7.684], [2.373, 7.149, 12.588], [1.437, 9.21, 10.727], [1.235, 3.253, 12.165], [2.353, 4.25, 15.992], [5.146, 4.458, 12.15], [5.011, 2.874, 6.395], [5.503, 6.865, 6.095], [4.252, 7.87, 6.102], [8.274, 8.15, 10.692], [7.632, 4.281, 12.689], [0.941, 6.423, 12.746], [9.069, 6.907, 8.408], [4.816, 9.271, 5.387], [2.789, 8.687, 9.973], [7.523, 6.595, 15.63], [6.531, 3.555, 11.842], [2.5, 8.381, 8.451], [2.096, 2.129, 6.786], [8.59, 2.023, 6.588], [6.515, 3.495, 15.792], [5.71, 4.23, 5.814], [5.738, 3.947, 9.078], [10.014, 5.738, 12.383], [8.614, 0.798, 12.316], [7.164, 0.765, 11.608], [8.935, 6.555, 13.262], [1.685, 7.072, 7.915], [0.053, 6.23, 6.177], [9.991, 10.393, 6.304], [1.025, 9.971, 6.529], [2.714, 3.972, 12.14], [6.66, 10.376, 8.765], [6.28, 5.552, 6.601], [3.852, 8.416, 7.569], [5.303, 1.534, 5.513], [3.381, 3.003, 6.361], [5.571, 2.79, 7.94], [1.128, 8.597, 5.701], [1.035, 2.796, 10.636], [5.718, 0.02, 5.96], [2.946, 6.941, 5.61], [0.082, 0.746, 20.754], [9.205, 6.001, 16.564], [5.268, 9.753, 22.48], [6.984, 5.932, 20.621], [5.226, 8.954, 18.859], [5.266, 4.506, 22.481], [7.238, 4.378, 16.94], [7.019, 4.18, 24.292], [7.018, 9.432, 24.293], [3.516, 5.621, 22.774], [5.179, 5.974, 18.688], [2.126, 5.812, 18.484], [8.977, 1.676, 19.98], [8.767, 9.754, 22.476], [0.025, 1.738, 24.239], [7.017, 10.869, 22.766], [0.907, 3.297, 17.231], [1.732, 1.845, 20.062], [6.987, 4.724, 18.917], [8.77, 1.78, 22.285], [3.519, 1.738, 24.239], [1.764, 4.508, 22.482], [7.524, 2.495, 15.107], [-0.72, 10.218, 14.941], [3.519, 10.868, 22.767], [3.527, 0.527, 20.591], [0.015, 4.178, 24.3], [1.687, 10.89, 18.7], [3.215, 8.255, 20.155], [5.268, 7.031, 22.29], [1.767, 8.284, 23.871], [5.401, 3.442, 19.074], [1.767, 3.031, 23.866], [3.64, 4.517, 19.194], [8.768, 3.034, 23.867], [8.852, 10.793, 18.492], [3.293, 9.7, 18.788], [0.013, 9.431, 24.294], [0.017, 5.619, 22.774], [8.959, 7.101, 20.173], [5.289, 2.619, 16.575], [1.77, 1.784, 22.279], [6.865, 0.732, 20.303], [1.627, 6.951, 20.077], [3.513, 4.178, 24.295], [5.259, 7.334, 20.13], [7.067, 9.839, 18.639], [8.77, 4.503, 22.48], [7.01, 1.741, 24.237], [0.026, 5.832, 20.709], [0.024, 6.991, 24.243], [0.016, 10.87, 22.766], [7.377, 8.377, 19.984], [1.772, 7.034, 22.287], [1.766, 9.759, 22.484], [8.767, 7.03, 22.29], [7.019, 6.99, 24.245], [8.669, 6.017, 18.484], [5.042, 1.864, 20.235], [5.266, 1.781, 22.281], [3.519, 9.428, 24.293], [5.268, 8.282, 23.871], [3.441, 3.104, 20.664], [6.326, 0.317, 16.854], [8.768, 8.286, 23.869], [3.543, 5.849, 20.704], [0.053, 8.112, 19.477], [5.265, 3.033, 23.864], [7.019, 5.62, 22.772], [3.518, 6.988, 24.249], [0.649, 1.674, 16.282], [7.932, 3.329, 19.838], [6.962, 8.67, 14.571], [0.195, 9.807, 17.127], [3.967, 0.762, 15.812], [5.038, 1.099, 16.82], [6.664, 9.721, 11.929], [0.046, 2.728, 19.104], [5.292, 7.615, 16.125], [8.879, 9.054, 13.339], [-0.504, 4.283, 16.15], [2.603, 6.759, 16.176], [0.152, 7.264, 16.292], [2.506, 3.016, 18.424], [4.502, 0.98, 18.293], [5.961, 7.192, 11.542], [7.573, 8.526, 17.086], [2.396, 8.735, 17.337], [6.734, 7.947, 15.916], [9.628, 2.009, 14.437], [1.408, 2.211, 13.363], [9.727, 5.939, 10.778], [3.433, 2.885, 14.651], [6.427, 6.114, 13.514]]}, "notes_on_the_results": {"known_limit": "Where our DFT code holds a lanthanide's 4f shell in the core, it uses pslibrary's PAW files with an added f projector. That projector was set by agreement with VASP, so a repeat in VASP isn't wholly independent. "}, "run_times": ["melt and quench of 2 cells with the learned potential PET-MAD, 64 runs (166 atoms): 2,110 to 5,185 s each on 4 vCPUs (AMD EPYC, Intel Xeon).", "r²SCAN relaxation in our DFT code, 127 runs (166 atoms): 153 to 1,042 s each on 16 vCPUs (AMD EPYC, Intel Xeon).", "HSE06 single point in our DFT code, 4 runs (166 atoms): 473 to 722 s each on 16 vCPUs (AMD EPYC)."]}